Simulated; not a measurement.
{"step": "Cu(iPr-amd)* → Cu(CH3CH(CH2)NC(CH3)NCH(CH3)CH3)* + H*", "covered_by": "iPr-amd*, 1 in the cell, or 0.5 a nm²", "abbreviations": {"iPr-amd": "N,N'-diisopropylacetamidinate, C8H17N2"}, "face": "θ-CuAl₂(001)", "about": "Part of a network of reactions for the thermal atomic layer deposition of CuAl2 on itself. The slab was cut from the crystal at rev-vdW-DF2's lattice (a = 6.044, c = 4.870 Å), and is 7.1 Å thick, with its lowest 55% of atoms held and Al outermost. In rev-vdW-DF2 it had the lowest surface energy of 29 endings of 9 low-index faces that aren't polar, each in its smallest cell, at chemical potentials midway between those of the film's equilibria with its two neighbouring solids. In rev-vdW-DF2's tests of this slab with Cl, CO and an adatom, a finer k-mesh than the energies' moved an energy of adsorption by up to 0.07 eV (5.8%), a wider cell (where the site was the same) by 0.02 eV (1.8%), and more held layers by 0.10 eV (8.0%), where the percentages are of those energies' mean size. The film is taken to be this form of the crystal, though it may grow in another, or be amorphous.", "method": "Plane-wave PAW DFT in our DFT code. rev-vdW-DF2 made the structures and vibrations, from starts that learned potentials proposed, and r²SCAN+rVV10, optB88-vdW and RPBE are single points on those structures. optB88-vdW is close kin to rev-vdW-DF2, so their agreement shows little. RPBE has no dispersion, so it binds large fragments too weakly, to the slab and to each other. A star marks what is adsorbed. Energies are electronic, with no zero-point energy unless they say so. PET-MAD ran with D3 dispersion. The slab is Al80Cu30, with its lowest 60 atoms held, in a cell of 1.83 nm² by 25 Å, with a dipole correction. Its k-mesh is 2×2 shifted for structures and 3×3 for energies, which are extrapolated from a Gaussian smearing of 0.2 eV. Each energy had a search for lower electronic states. rev-vdW-DF2's also tested for a magnet, and the other methods have spin only where it found one. In a bond or a structure the slab's atoms are marked (s) and the layer's (l), and z is from the slab's highest atom under the layer alone. Atoms count as bonded within 1.22 times the sum of their covalent radii plus 0.1 Å, and hollows of different stacking aren't told apart. Wavenumbers are with the slab held still, so by the reduced mass the stretch of a bond to one of its atoms is too low, by up to about half where that atom is much the lighter. The layer is held still too, so the stretch of a heavy atom's bond to one of its light atoms can be several times too low. The layer's copies are spectators, and whatever the equation names is added to them. Every structure has that same count, which stay whole on the slab but are arranged anew, and its energy is taken against the layer alone, as its own search arranged it, which needn't be the lowest way. What is added can squeeze the spectators into the rest of a small cell, which can cost more than on a wide face at this coverage. Only a metal atom that is added, bare or in a complex, may bond to spectators, and not if one of its ligands is their like. Any other bond to one counts as another species, and so as another step. Whether such a layer would form, or last at a process's temperature, isn't tested here. Each reactant and product is at its lowest found, in a cell of its own with the whole layer. But Cu(iPr-amd)* was sought by landing the free molecule, so a lower form may lie behind a barrier. A path may pass through such a form, and the values still count from the given one.", "the_layer_alone_in_rev-vdW-DF2": {"copies_by_their_bonds": {"N to 1 Al (×2)": 1}}, "search": "The learned potential PET-MAD began 18 scans and 40 guesses with the bonds half made, tried tops in 112 further arrangements of the spectators, and refined the lowest. A further search put DFT's top on the clean face among the spectators. DFT tried only the lowest few paths, and a lower one may exist. Moves between sites, of the spectators too, are taken to be faster than the step.", "known_errors": ["Against 15 barriers of small molecules on Ru, Rh, Ir and NiAl, derived from measurements (three are those of functionals that match molecular beams, one of them RPBE), the mean absolute error was 0.41 eV (46% of the mean size) in rev-vdW-DF2, 0.50 (55%) in r²SCAN+rVV10, 0.35 (39%) in optB88-vdW and 0.16 (18%) in RPBE. On average rev-vdW-DF2 put the 7 from the gas 0.56 eV (77%) too low, the 5 splittings on the surface 0.29 eV (31%) too low and the 3 recombinations 0.28 eV (22%) too high. In rev-vdW-DF2, 29 differences between them of over 0.2 eV (0.87 on average) were 58% off, and 86% had the right sign. So rev-vdW-DF2 missed our pass mark (0.2 eV and 25%, with differences under 50% off and 85% right in sign). RPBE met it. Trends between faces are barely tested. No measured case had a halogen, a precursor or a large ligand, or was on Mo or a silicide.", "In all 26 whole reactions that were checked against tabulated enthalpies (of metal halides, carbonyls and RuO₄), all four methods put the way from the gaseous precursor to the film too far uphill, by a mean 1.6 to 1.9 eV a molecule (47% to 57% of the mean size). Their spread doesn't show this error, and how it's shared among the steps is unknown.", "That check is of clean faces. Among spectators only two values were checked, water's binding among O on Ru and CO's barrier to burning among O on Rh (with 0.44 of a layer, against the measured 0.5), and the mean absolute error was 0.18 eV (20% of the mean size) in rev-vdW-DF2, 0.33 (37%) in r²SCAN+rVV10, 0.18 (21%) in optB88-vdW and 0.27 (30%) in RPBE. These are too few for a pass.", "A lower arrangement may exist. A fragment that is no step's reactant has seldom had such a start.", "Of 161 random states and tops on covered faces, a search twice as long from another seed found one lower by over 0.1 eV for 29 (18%), by 1.12 eV at most, and only a higher one for 25. It found one for 1 of the 2 that had none.", "In 14 random cases with no spin in the narrower cells, VASP's r²SCAN+rVV10 gave the saddles' heights over their two ends within 0.008 eV of this program's on average (1.0% of their mean size), and 0.04 eV at worst."], "outcome": "The top is a saddle that was converged on DFT's forces, with a negative curvature along its mode. DFT relaxations from its two sides gave the structures before and after it. Those could stop at 0.05 eV/Å, so either may be a shelf and no true minimum.", "top_above_the_reactants_eV": {"covered": {"rev-vdW-DF2": 1.47, "r²SCAN+rVV10": 1.48, "optB88-vdW": 1.49, "RPBE": 2.09, "range": "0.62 eV, 38% of their mean size (0.02 eV without RPBE)"}, "clean": {"rev-vdW-DF2": 1.45, "r²SCAN+rVV10": 1.47, "optB88-vdW": 1.51, "RPBE": 1.59}}, "top_above_the_free_molecule_eV": {"covered": {"rev-vdW-DF2": -2.8, "r²SCAN+rVV10": -3.12, "optB88-vdW": -2.96, "RPBE": -0.56, "range": "2.56 eV, 108% of their mean size (0.32 eV without RPBE)", "signs": "agree"}, "clean": {"rev-vdW-DF2": -2.87, "r²SCAN+rVV10": -3.21, "optB88-vdW": -2.92, "RPBE": -1.28}}, "rise_of_the_top_from_the_clean_face_eV": {"rev-vdW-DF2": 0.06, "r²SCAN+rVV10": 0.09, "optB88-vdW": -0.03, "RPBE": 0.72, "range": "0.75 eV, 333% of their mean size (0.12 eV without RPBE)", "signs": "too near zero to tell"}, "entrance": "PET-MAD pressed the molecule through the layer onto the slab and lifted it off in several ways, and DFT relaxed only the highest point of the lowest one or two, with the height of its centre held and springs that keep its bonds from stretching far, which can raise it. A point whose layer then moved by over 0.8 Å is passed over, so the easiest way in may be lower. It lay 3.0 Å from the slab, and at -0.50 eV against the free molecule in rev-vdW-DF2. So no clear barrier over the gas was seen, but the potential may hide one further in. The layer moved by up to 0.4 Å in that relaxation, so a point further in may lie higher.", "rates": {"about": "By transition-state theory, at kT/h over the highest in free energy of the top and the two sides, with no tunnelling, diffusion or count of equivalent paths. Where two fragments meet, a constant is per site, and is to be multiplied by both coverages. The adsorbate's atoms vibrate harmonically on a rigid slab, with imaginary modes and those under 50 cm⁻¹ raised to that, which understates the entropy of what is loosely bound. They leave out the layer's own vibrations and the entropy of its arrangements. The products apart have no energy here, so no rise to them is counted.", "°C": [200, 300, 400], "forward": {"rev-vdW-DF2_zero_point_change_to_the_top_eV": -0.18, "rev-vdW-DF2_prefactor_over_the_top_at_300_°C_per_s": "6.8e+11", "log10_rate_constant_per_s": {"rev-vdW-DF2": [-1.9, 0.5, 2.2], "r²SCAN+rVV10": [-2.0, 0.4, 2.2], "optB88-vdW": [-2.1, 0.3, 2.1], "RPBE": [-8.5, -4.9, -2.4], "range": [6.6, 5.4, 4.6], "range_without_RPBE": [0.2, 0.2, 0.1]}}, "from_the_gas": {"about": "Of an ideal gas that is trapped at every collision, and then either leaves or takes this step, on 15 sites a nm². It assumes a free way to where the path begins, which may be a ready hole in the layer, so the real chance may be orders of magnitude lower.", "collisions_per_site_and_s_at_10_Pa": [5600.0, 5100.0, 4700.0], "log10_chance_per_collision_if_the_way_in_is_free": {"rev-vdW-DF2": [0.0, 0.0, 0.0], "r²SCAN+rVV10": [0.0, 0.0, 0.0], "optB88-vdW": [0.0, 0.0, 0.0], "RPBE": [-0.9, -1.9, -2.7], "range": [0.9, 1.9, 2.7], "range_without_RPBE": [0.0, 0.0, 0.0]}}}, "in_rev-vdW-DF2": {"apart": {"Cu(iPr-amd)*": "Cu to 4 Al and 1 Cu; N to 1 Al"}, "along_the_path": {"before": {"eV_against_the_top_on_the_structures_mesh": -1.26, "parting_C25–H27_Å": 1.1, "bonded": "Cu to 4 Al and 1 Cu; N to 1 Al"}, "top": {"eV_against_the_top_on_the_structures_mesh": 0.0, "parting_C25–H27_Å": 1.52, "bonded": "Cu to 4 Al and 1 Cu; N to 1 Al; C to 1 Al; H to 2 Al"}, "after": {"eV_against_the_top_on_the_structures_mesh": -1.26, "parting_C25–H27_Å": 2.77, "bonded": "Cu to 4 Al and 1 Cu; N to 1 Al; C to 1 Al; H to 2 Al"}}, "at_the_top": {"bonds_to_the_slab_Å": {"Cu1–Cu(s)": [2.32], "Cu1–Al(s)": [2.53, 2.55, 2.6, 2.61], "N18–Al(s)": [1.98], "C25–Al(s)": [2.27], "H27–Al(s)": [1.97, 2.0]}, "own_bonds_Å": {"C2–C6": 1.52, "Cu1–N7": 1.92, "C6–N7": 1.33, "N7–C8": 1.47, "C8–C10": 1.53, "C8–C14": 1.53, "C6–N18": 1.35, "N18–C19": 1.49, "C19–C21": 1.53, "C19–C25": 1.53}, "bader_charge_e": -2.14, "bader_charges_e": {"Cu1": -0.48, "C2": 0.01, "C6": 1.02, "N7": -1.12, "C8": 0.36, "C10": 0.01, "C14": 0.02, "N18": -1.33, "C19": 0.35, "C21": 0.0, "C25": -0.43}, "work_function_eV": {"the_layer_alone": 3.4, "with_it": 3.04}, "wavenumbers_cm-1": "1303i 36 69 78 87 90 114 118 142 152 161 182 186 211 231 243 264 273 282 340 351 400 417 450 467 490 552 573 609 648 807 822 825 868 896 914 924 947 997 1005 1016 1045 1074 1108 1112 1124 1143 1157 1218 1298 1302 1314 1328 1339 1339 1350 1358 1365 1403 1419 1421 1424 1426 1434 1437 1446 1461 1494 2878 2910 2917 2919 2921 2949 2951 2958 2978 2983 2991 2998 3007 3009 3016 3085", "to_the_nearest_spectators_Å": ["H15–H(l) 2.33"], "structure_Å": "Cu1 0.00 0.00 0.90; C2 0.45 2.15 4.54; H3 0.75 3.20 4.65; H4 -0.60 2.08 4.84; H5 1.04 1.55 5.24; C6 0.61 1.66 3.11; N7 0.01 0.53 2.75; C8 -0.77 -0.26 3.71; H9 -0.51 0.04 4.73; C10 -2.27 -0.03 3.51; H11 -2.53 1.04 3.61; H12 -2.57 -0.35 2.49; H13 -2.86 -0.60 4.24; C14 -0.41 -1.74 3.57; H15 -0.63 -2.11 2.56; H16 -0.98 -2.34 4.30; H17 0.67 -1.90 3.75; N18 1.33 2.38 2.22; C19 2.28 3.40 2.75; H20 2.53 3.12 3.79; C21 1.67 4.80 2.78; H22 0.71 4.81 3.33; H23 1.46 5.15 1.75; H24 2.36 5.52 3.25; C25 3.61 3.36 1.99; H26 4.15 4.31 2.18; H27 3.34 2.42 0.83; H28 4.27 2.56 2.35; Cu(s) 0.16 0.13 -1.40; Al(s) -1.65 1.60 -0.34; Al(s) 1.31 2.09 0.26; Al(s) -1.34 -1.73 -0.37; Al(s) 1.87 -1.36 -0.28; Al(s) 3.74 4.11 -0.15; Al(s) 3.79 1.03 -0.49; H(l) -2.47 -3.49 2.21"}}, "notes_on_the_results": {"doubts": ["The top, with the layer, moves an atom of the slab by about 0.82 Å, so it doesn't simply lie on the face as that was cut."]}, "run_times": ["a search for a fragment's layers with the learned potential PET-MAD (245 atoms): 4,345 s on 16 vCPUs (AMD EPYC).", "anneals by molecular dynamics, and relaxations with a learned potential, and not DFT (137 atoms): 123 s on one shared H100.", "relaxations with a learned potential, and not DFT (137 atoms): 2 s on one shared H100.", "rev-vdW-DF2 relaxation of a slab in our DFT code, 6 runs (137 atoms): 148 to 454 s each on 16 vCPUs (AMD EPYC).", "rev-vdW-DF2 single point on a slab in our DFT code, with a search for lower electronic states, 4 runs (137 to 165 atoms): 72 to 553 s each on 16 vCPUs (AMD EPYC, Intel Xeon).", "a search for a fragment's poses with the learned potential PET-MAD (138 atoms): 2,123 s on 16 vCPUs (Intel Xeon).", "a search for a step's saddles with the learned potential PET-MAD, 3 runs (138 to 165 atoms): 1,424 to 3,576 s each on 16 vCPUs (Intel Xeon).", "a search for a fragment's poses among spectators with the learned potential PET-MAD (165 atoms): 2,116 s on 16 vCPUs (Intel Xeon).", "rev-vdW-DF2 search for a saddle and its ends in our DFT code, with the learned potential PET-MAD choosing the steps, 3 runs (165 atoms): 802 to 1,876 s each on 16 vCPUs (AMD EPYC).", "r²SCAN+rVV10 single point on a slab in our DFT code, with a search for lower electronic states, 2 runs (137 to 165 atoms): 404 to 823 s each on 16 vCPUs (Intel Xeon).", "optB88-vdW single point on a slab in our DFT code, with a search for lower electronic states, 2 runs (137 to 165 atoms): 171 to 450 s each on 16 vCPUs (Intel Xeon).", "RPBE single point on a slab in our DFT code, with a search for lower electronic states, 2 runs (137 to 165 atoms): 72 to 98 s each on 16 vCPUs (AMD EPYC, Intel Xeon).", "rev-vdW-DF2 force constants of an adsorbate by finite differences in our DFT code, 5 runs (165 atoms): 809 to 2,252 s each on 16 vCPUs (AMD EPYC, Intel Xeon)."]}